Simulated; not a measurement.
{"formula": "KCuTcCl6", "space_group": "P-31c", "property": "refractive index and optical absorption", "method": {"name": "r²SCAN+rVV10 by independent particles, moved to HSE06's gap, without excitons, local fields, phonons or spin–orbit coupling", "program": "dft", "known_error": "We have no test on magnets, and in our tests on 54 other crystals with direct gaps over 1.2 eV, it missed the refractive index measured below the gap by 3% on average."}, "notes": ["The onsets share the error of HSE06's gap. In our one test on a magnet of a 4d or 5d metal HSE06's gap was about 2 eV wider than the measured one, and in 44 magnetic insulators of 3d metals it missed by 0.7 eV on average.", "The remaining notes are on the crystal's structure and ground state.", "r²SCAN binds monovalent Cu in halides too weakly against divalent Cu and the metal, by 0.3 to 0.5 eV for each Cu atom in our tests against measurement. So it makes the real CuCl, CuBr and CuI unstable, and halides with less Cu too stable.", "Without a U, the gap in r²SCAN+rVV10 of a compound with moments on an open d shell can be several times too narrow.", "r²SCAN+rVV10 can choose the wrong magnetic order, or give one to a crystal that really has none."], "caution": "Some of these results are doubtful; see the notes after them.", "values": {"refractive_index_at_long_wavelengths": 2.22, "electronic_permittivity": 4.92, "refractive_index_at_589_nm": 1.4, "refractive_index_at_589_nm_by_polarisation": {"across c": 1.06, "along c": 1.9}, "birefringence_at_long_wavelengths": 0.645, "birefringence_at_589_nm": 0.896, "abbe_number": null, "onset_of_direct_absorption_at_1_per_μm_eV": 1.33, "onset_above_band_gap_eV": 0.0, "onset_of_direct_absorption_at_10_per_μm_eV": 1.33, "direct_absorption_at_589_nm_per_μm": 0, "efficiency_of_an_ideal_solar_cell_0.5_μm_thick_by_direct_absorption_percent": 28.0}, "structure": {"cell": {"a": 6.317, "c": 13.496}, "sites": [["K", "2b", 0, 0, 0], ["Cu", "2c", "1/3", "2/3", 0.25], ["Tc", "2d", "2/3", "1/3", 0.25], ["Cl", "12i", 0.0143, 0.3724, 0.6497]], "relaxed_in": "r²SCAN+rVV10", "starting_structure": "a calculated one from the Alexandria database"}, "ground_state": {"method": "r²SCAN+rVV10", "program": "dft", "energy_above_hull_meV_per_atom": 60, "magnetic_order": "antiferromagnetic"}, "notes_on_the_results": {"notes": ["Every transition is moved up by 0.99 eV, which makes the least direct gap 1.33 eV, as in HSE06. That is also its band gap.", "The transition across r²SCAN+rVV10's least direct gap is weak: its Kane energy 2|p|²/m is 0.05 eV, as a mean over polarisations (0.08 across c and 0.00 along c). Several states lie at each end, and the Kane energy is summed over those at one end. No transition at that point up to 3.0 eV higher has a mean Kane energy of 1 eV. But absorption is strong just above that gap, so the transition across the least direct gap doesn't describe the edge.", "Some polarisation reaches 1 per μm at 1.33 eV, and at 1.62 eV all of them do, a spread of 0.29 eV. By axis, it is first reached at 1.33 eV across c and 1.60 eV along c.", "Up to 8 eV, the mean ε₂, smoothed by 0.1 eV, has 9 peaks, of which the lowest in energy and the most prominent are 6.1 at 1.4 eV, 2.3 at 4.9 eV, 3.6 at 6.0 eV and 3.7 at 7.7 eV.", "The mean index doesn't rise from 656 nm to 486, where it is 2.12 and 1.79, so it has no Abbe number.", "Sunlight (AM1.5G) offers 35.3 mA/cm² above the band gap of 1.33 eV, of which a film 500 nm thick on a mirror, with no reflection at its front, absorbs 29.6. With only the radiative loss of a perfect absorber with that gap, a film's efficiency would be 28.0%. That is as uncertain as the absorption near the edge.", "The shift exceeds the gap that it corrects, so the strength of the absorption near the edge is uncertain. Where that absorption is strong, the index is uncertain too, even at long wavelengths. In a magnet one shift for all transitions is crude, and those within an ion's own shell, which colour many such crystals, are missing. Its magnetic order, with its orbitals, has less symmetry than the given structure, and so adds to any difference between polarisations. Domains, or warmth, would average that part out.", "The order of its spins splits polarisations that the given structure makes alike, so the spread of the onsets is unsure, and the birefringence may owe something to that order.", "The remaining notes are on the crystal's structure and ground state.", "In its magnetic order, a distortion strains the crystal by up to 1.3% and shifts atoms by up to 0.08 Å, which is averaged out in the structure that is given."]}, "run_times": {"this_property": ["HSE06 single point with band energies (36 atoms, 6 k-points, bands at 6 k-points, spin-polarised): 88 s on 32 vCPUs (Intel Xeon).", "r²SCAN+rVV10 single point with independent-particle optics (36 atoms, 54 k-points, 358 bands, k·p interpolation between the k-points, spin-polarised): 4.1 min on 16 vCPUs (Intel Xeon).", "r²SCAN+rVV10 single point with independent-particle optics (36 atoms, 54 k-points, 1 k-point for the optics, 65 empty bands, spin-polarised): 2.7 min on 16 vCPUs (Intel Xeon).", "Together these used 2.6 vCPU-hours."]}}